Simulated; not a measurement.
{"material": "amorphous Zr₀.₈Ga₀.₂O₁.₉ on 4H-SiC", "family": "amorphous insulators on GaN and silicon carbide", "design": {"channel": "4H-SiC", "host": "Zr", "guest": "Ga", "share": 0.2, "nitrogen": 0}, "what": "one periodic stack of amorphous Zr₀.₈Ga₀.₂O₁.₉ and 4H-SiC(0001), with two interfaces", "formula": "Ga6Zr24C120H24O69Si120", "method": "Quenched from the melt with the learned potential PET-MAD, and partly relaxed in r²SCAN with the channel's inner planes held. The barriers use this stack's line-up, HSE06 edges for the channel, and dielectric-dependent PBE0 edges for the vibrating glass. The channel is two mirrored halves, whose backs are capped with hydrogen and face each other across a gap.", "check_against_measurements": {"summary": "Barriers for holes were compared with 18 photoemission values from three groups, mostly of simple oxides on GaN. A change of insulator within one group's values was 0.63 eV off, against 1.03 eV for predicting no change, but among the metal oxides alone it was hardly better than predicting no change. Barriers for electrons failed the same check (1.6 eV off, no better than no change), and oxynitrides, the interface's own dipole and the other properties are unchecked.", "properties": {"barrier for holes": {"bar": "missed, with an error in a change of 0.63 eV, where 0.5 was allowed and predicting no change gives 1.03", "least_change_taken_as_resolved": "0.65 eV"}}, "failed": {"barrier for electrons": "an error in a change of 1.63 eV, against a bar of 0.50 and 1.60 for predicting no change"}}, "known_limit": "Against 12 measured cases on GaN and SiC, ten of this method's conduction edges were within about 0.8 eV, as often high as low. MgO's was about 3 eV too low, and that of an oxide of Al and Ti 1.5 eV too high. So a change in the barrier for electrons between insulators was no better than predicting none.", "caveats": ["By our own rule, a cell is partly crystallised if its cations' strongest Bragg peak is over half a perfect crystal's. Glassy ones have 0.15 to 0.4 of it, and some lie between.", "The hybrid's gaps of these glasses can miss those of real films by about 2 eV either way. Silica's is 9.9 eV against a measured 8.9 (Afanas'ev and Stesmans, 2000), and MgO's barriers on GaN are 2.3 eV for holes and 0.1 for electrons, against a measured 1.2 and 2.8 (Supardan and colleagues, 2019)."], "quench_ps": 13.8, "partly_crystallised": false, "strongest_bragg_peak_of_the_cations": 0.304, "barriers_ev": {"electrons": 0.19, "holes": 2.206}, "r2scan_gap_at_one_k_point_ev": 2.42, "largest_force_left_ev_angstrom": 0.068, "structure_from_learned_potential": {"lattice_angstrom": [[9.228, 5.328, 0.0], [-9.228, 5.328, 0.0], [0.0, 0.0, 43.544]], "sites_fractional": [["Si", 0.0012, 0.5029, 0.629], ["Si", 0.1651, 0.833, 0.6312], ["Si", 0.0046, 0.0028, 0.6322], ["Si", 0.167, 0.3363, 0.6304], ["Si", 0.3345, 0.6685, 0.6307], ["Si", 0.3334, 0.167, 0.6296], ["Si", 0.5023, 0.5016, 0.6286], ["Si", 0.6657, 0.8312, 0.6291], ["Si", 0.5055, 0.0034, 0.6302], ["Si", 0.6695, 0.3359, 0.6284], ["Si", 0.8344, 0.6684, 0.6301], ["Si", 0.834, 0.1688, 0.6286], ["C", 0.1679, 0.6691, 0.6156], ["C", 0.3343, 0.9993, 0.6164], ["C", 0.1679, 0.1692, 0.6158], ["C", 0.3341, 0.5016, 0.6155], ["C", 0.5011, 0.835, 0.6154], ["C", 0.5001, 0.3331, 0.6149], ["C", 0.6691, 0.6681, 0.6145], ["C", 0.8353, 0.0004, 0.6164], ["C", 0.6684, 0.1685, 0.6142], ["C", 0.8353, 0.5033, 0.6149], ["C", 0.0009, 0.8352, 0.6158], ["C", 0.0006, 0.3356, 0.6149], ["Si", 0.1669, 0.6674, 0.572], ["Si", 0.3332, 0.9994, 0.5723], ["Si", 0.1667, 0.167, 0.5722], ["Si", 0.3332, 0.5001, 0.572], ["Si", 0.4999, 0.8336, 0.5719], ["Si", 0.4995, 0.3329, 0.5716], ["Si", 0.6674, 0.6672, 0.5715], ["Si", 0.834, 0.9999, 0.5722], ["Si", 0.6668, 0.1667, 0.5713], ["Si", 0.8338, 0.5009, 0.5716], ["Si", 0.0001, 0.8338, 0.5723], ["Si", 0.0001, 0.3338, 0.5716], ["C", 0.1667, 0.5, 0.5572], ["C", 0.3333, 0.8333, 0.5572], ["C", 0.1667, 1.0, 0.5572], ["C", 0.3333, 0.3333, 0.5572], ["C", 0.5, 0.6667, 0.5572], ["C", 0.5, 0.1667, 0.5572], ["C", 0.6667, 0.5, 0.5572], ["C", 0.8333, 0.8333, 0.5572], ["C", 0.6667, 1.0, 0.5572], ["C", 0.8333, 0.3333, 0.5572], ["C", 0.0, 0.6667, 0.5572], ["C", 0.0, 0.1667, 0.5572], ["Si", 0.1667, 0.5, 0.5137], ["Si", 0.3333, 0.8333, 0.5137], ["Si", 0.1667, 1.0, 0.5137], ["Si", 0.3333, 0.3333, 0.5137], ["Si", 0.5, 0.6667, 0.5137], ["Si", 0.5, 0.1667, 0.5137], ["Si", 0.6667, 0.5, 0.5137], ["Si", 0.8333, 0.8333, 0.5137], ["Si", 0.6667, 1.0, 0.5137], ["Si", 0.8333, 0.3333, 0.5137], ["Si", 0.0, 0.6667, 0.5137], ["Si", 0.0, 0.1667, 0.5137], ["C", 0.1667, 0.6667, 0.4992], ["C", 0.3333, 0.0, 0.4992], ["C", 0.1667, 0.1667, 0.4992], ["C", 0.3333, 0.5, 0.4992], ["C", 0.5, 0.8333, 0.4992], ["C", 0.5, 0.3333, 0.4992], ["C", 0.6667, 0.6667, 0.4992], ["C", 0.8333, 0.0, 0.4992], ["C", 0.6667, 0.1667, 0.4992], ["C", 0.8333, 0.5, 0.4992], ["C", 0.0, 0.8333, 0.4992], ["C", 0.0, 0.3333, 0.4992], ["Si", 0.1667, 0.6667, 0.4559], ["Si", 0.3333, 0.0, 0.4559], ["Si", 0.1667, 0.1667, 0.4559], ["Si", 0.3333, 0.5, 0.4559], ["Si", 0.5, 0.8333, 0.4559], ["Si", 0.5, 0.3333, 0.4559], ["Si", 0.6667, 0.6667, 0.4559], ["Si", 0.8333, 0.0, 0.4559], ["Si", 0.6667, 0.1667, 0.4559], ["Si", 0.8333, 0.5, 0.4559], ["Si", 0.0, 0.8333, 0.4559], ["Si", 0.0, 0.3333, 0.4559], ["C", 1.0, 0.5, 0.4415], ["C", 0.1667, 0.8333, 0.4415], ["C", 0.0, 0.0, 0.4415], ["C", 0.1667, 0.3333, 0.4415], ["C", 0.3333, 0.6667, 0.4415], ["C", 0.3333, 0.1667, 0.4415], ["C", 0.5, 0.5, 0.4415], ["C", 0.6667, 0.8333, 0.4415], ["C", 0.5, 1.0, 0.4415], ["C", 0.6667, 0.3333, 0.4415], ["C", 0.8333, 0.6667, 0.4415], ["C", 0.8333, 0.1667, 0.4415], ["Si", 1.0, 0.5, 0.3981], ["Si", 0.1667, 0.8333, 0.3981], ["Si", 0.0, 0.0, 0.3981], ["Si", 0.1667, 0.3333, 0.3981], ["Si", 0.3333, 0.6667, 0.3981], ["Si", 0.3333, 0.1667, 0.3981], ["Si", 0.5, 0.5, 0.3981], ["Si", 0.6667, 0.8333, 0.3981], ["Si", 0.5, 1.0, 0.3981], ["Si", 0.6667, 0.3333, 0.3981], ["Si", 0.8333, 0.6667, 0.3981], ["Si", 0.8333, 0.1667, 0.3981], ["C", 0.1667, 0.6667, 0.3836], ["C", 0.3333, 0.0, 0.3836], ["C", 0.1667, 0.1667, 0.3836], ["C", 0.3333, 0.5, 0.3836], ["C", 0.5, 0.8333, 0.3836], ["C", 0.5, 0.3333, 0.3836], ["C", 0.6667, 0.6667, 0.3836], ["C", 0.8333, 0.0, 0.3836], ["C", 0.6667, 0.1667, 0.3836], ["C", 0.8333, 0.5, 0.3836], ["C", 0.0, 0.8333, 0.3836], ["C", 0.0, 0.3333, 0.3836], ["H", 0.1667, 0.6667, 0.359], ["H", 0.3333, 0.0, 0.359], ["H", 0.1667, 0.1667, 0.359], ["H", 0.3333, 0.5, 0.359], ["H", 0.5, 0.8333, 0.359], ["H", 0.5, 0.3333, 0.359], ["H", 0.6667, 0.6667, 0.359], ["H", 0.8333, 0.0, 0.359], ["H", 0.6667, 0.1667, 0.359], ["H", 0.8333, 0.5, 0.359], ["H", 0.0, 0.8333, 0.359], ["H", 0.0, 0.3333, 0.359], ["Si", 1.0, 0.5039, 0.0002], ["Si", 0.1651, 0.8327, 0.0003], ["Si", 0.9993, 0.9977, 0.0009], ["Si", 0.1653, 0.332, 0.0003], ["Si", 0.3326, 0.666, 0.9994], ["Si", 0.3355, 0.168, 0.9989], ["Si", 0.5014, 0.5016, 0.9995], ["Si", 0.6686, 0.8324, 0.9993], ["Si", 0.5004, 0.9996, 0.9998], ["Si", 0.6696, 0.3319, 0.9993], ["Si", 0.8298, 0.6627, 0.0003], ["Si", 0.8332, 0.168, 0.0012], ["C", 0.1673, 0.6671, 0.0148], ["C", 0.3333, 0.0006, 0.0136], ["C", 0.1675, 0.1661, 0.0143], ["C", 0.3332, 0.499, 0.0137], ["C", 0.5003, 0.8323, 0.0135], ["C", 0.5028, 0.3346, 0.0133], ["C", 0.6659, 0.6658, 0.0147], ["C", 0.8333, 0.0007, 0.0146], ["C", 0.6663, 0.1662, 0.0148], ["C", 0.8326, 0.4986, 0.0147], ["C", 0.9974, 0.8305, 0.0143], ["C", 0.0006, 0.3357, 0.014], ["Si", 0.1668, 0.6667, 0.0579], ["Si", 0.3333, 0.0003, 0.0574], ["Si", 0.1671, 0.1666, 0.0577], ["Si", 0.3334, 0.4999, 0.0575], ["Si", 0.5, 0.833, 0.0573], ["Si", 0.5007, 0.3337, 0.0573], ["Si", 0.6663, 0.6664, 0.0578], ["Si", 0.833, 0.9999, 0.0579], ["Si", 0.6665, 0.1666, 0.058], ["Si", 0.833, 0.4997, 0.0579], ["Si", 0.9994, 0.8326, 0.0578], ["Si", 0.0003, 0.334, 0.0578], ["C", 0.1667, 0.5, 0.0722], ["C", 0.3333, 0.8333, 0.0722], ["C", 0.1667, 1.0, 0.0722], ["C", 0.3333, 0.3333, 0.0722], ["C", 0.5, 0.6667, 0.0722], ["C", 0.5, 0.1667, 0.0722], ["C", 0.6667, 0.5, 0.0722], ["C", 0.8333, 0.8333, 0.0722], ["C", 0.6667, 1.0, 0.0722], ["C", 0.8333, 0.3333, 0.0722], ["C", 0.0, 0.6667, 0.0722], ["C", 0.0, 0.1667, 0.0722], ["Si", 0.1667, 0.5, 0.1156], ["Si", 0.3333, 0.8333, 0.1156], ["Si", 0.1667, 1.0, 0.1156], ["Si", 0.3333, 0.3333, 0.1156], ["Si", 0.5, 0.6667, 0.1156], ["Si", 0.5, 0.1667, 0.1156], ["Si", 0.6667, 0.5, 0.1156], ["Si", 0.8333, 0.8333, 0.1156], ["Si", 0.6667, 1.0, 0.1156], ["Si", 0.8333, 0.3333, 0.1156], ["Si", 0.0, 0.6667, 0.1156], ["Si", 0.0, 0.1667, 0.1156], ["C", 0.1667, 0.6667, 0.1301], ["C", 0.3333, 0.0, 0.1301], ["C", 0.1667, 0.1667, 0.1301], ["C", 0.3333, 0.5, 0.1301], ["C", 0.5, 0.8333, 0.1301], ["C", 0.5, 0.3333, 0.1301], ["C", 0.6667, 0.6667, 0.1301], ["C", 0.8333, 0.0, 0.1301], ["C", 0.6667, 0.1667, 0.1301], ["C", 0.8333, 0.5, 0.1301], ["C", 0.0, 0.8333, 0.1301], ["C", 0.0, 0.3333, 0.1301], ["Si", 0.1667, 0.6667, 0.1735], ["Si", 0.3333, 0.0, 0.1735], ["Si", 0.1667, 0.1667, 0.1735], ["Si", 0.3333, 0.5, 0.1735], ["Si", 0.5, 0.8333, 0.1735], ["Si", 0.5, 0.3333, 0.1735], ["Si", 0.6667, 0.6667, 0.1735], ["Si", 0.8333, 0.0, 0.1735], ["Si", 0.6667, 0.1667, 0.1735], ["Si", 0.8333, 0.5, 0.1735], ["Si", 0.0, 0.8333, 0.1735], ["Si", 0.0, 0.3333, 0.1735], ["C", 1.0, 0.5, 0.1878], ["C", 0.1667, 0.8333, 0.1878], ["C", 0.0, 0.0, 0.1878], ["C", 0.1667, 0.3333, 0.1878], ["C", 0.3333, 0.6667, 0.1878], ["C", 0.3333, 0.1667, 0.1878], ["C", 0.5, 0.5, 0.1878], ["C", 0.6667, 0.8333, 0.1878], ["C", 0.5, 1.0, 0.1878], ["C", 0.6667, 0.3333, 0.1878], ["C", 0.8333, 0.6667, 0.1878], ["C", 0.8333, 0.1667, 0.1878], ["Si", 1.0, 0.5, 0.2313], ["Si", 0.1667, 0.8333, 0.2313], ["Si", 0.0, 0.0, 0.2313], ["Si", 0.1667, 0.3333, 0.2313], ["Si", 0.3333, 0.6667, 0.2313], ["Si", 0.3333, 0.1667, 0.2313], ["Si", 0.5, 0.5, 0.2313], ["Si", 0.6667, 0.8333, 0.2313], ["Si", 0.5, 1.0, 0.2313], ["Si", 0.6667, 0.3333, 0.2313], ["Si", 0.8333, 0.6667, 0.2313], ["Si", 0.8333, 0.1667, 0.2313], ["C", 0.1667, 0.6667, 0.2458], ["C", 0.3333, 0.0, 0.2458], ["C", 0.1667, 0.1667, 0.2458], ["C", 0.3333, 0.5, 0.2458], ["C", 0.5, 0.8333, 0.2458], ["C", 0.5, 0.3333, 0.2458], ["C", 0.6667, 0.6667, 0.2458], ["C", 0.8333, 0.0, 0.2458], ["C", 0.6667, 0.1667, 0.2458], ["C", 0.8333, 0.5, 0.2458], ["C", 0.0, 0.8333, 0.2458], ["C", 0.0, 0.3333, 0.2458], ["H", 0.1667, 0.6667, 0.2704], ["H", 0.3333, 0.0, 0.2704], ["H", 0.1667, 0.1667, 0.2704], ["H", 0.3333, 0.5, 0.2704], ["H", 0.5, 0.8333, 0.2704], ["H", 0.5, 0.3333, 0.2704], ["H", 0.6667, 0.6667, 0.2704], ["H", 0.8333, 0.0, 0.2704], ["H", 0.6667, 0.1667, 0.2704], ["H", 0.8333, 0.5, 0.2704], ["H", 0.0, 0.8333, 0.2704], ["H", 0.0, 0.3333, 0.2704], ["Zr", 0.3616, 0.9084, 0.8627], ["O", 0.53, 0.0201, 0.6679], ["Zr", 0.1866, 0.6949, 0.9354], ["O", 0.5973, 0.7276, 0.903], ["O", 0.578, 0.742, 0.7907], ["Zr", 0.3307, 0.3244, 0.9329], ["O", 0.0762, 0.1591, 0.8099], ["O", 0.3448, 0.1854, 0.9614], ["O", 0.508, 0.853, 0.8441], ["Zr", 0.5185, 0.2097, 0.6959], ["O", 0.6683, 0.3341, 0.6657], ["O", 0.4509, 0.4152, 0.8981], ["O", 0.3688, 0.3538, 0.779], ["O", 0.3328, 0.6716, 0.6674], ["O", 0.8795, 0.3732, 0.8467], ["O", 0.3291, 0.0667, 0.7828], ["Zr", 0.2723, 0.3627, 0.8203], ["Zr", 0.6819, 0.9933, 0.6971], ["Zr", 0.934, 0.2393, 0.8198], ["O", 0.8776, 0.1447, 0.7228], ["O", 0.0235, 0.5472, 0.9029], ["O", 0.9369, 0.461, 0.7237], ["O", 0.8321, 0.6645, 0.6685], ["Zr", 0.5151, 0.2498, 0.8045], ["Zr", 0.3227, 0.3591, 0.7355], ["O", 0.2288, 0.68, 0.8469], ["O", 0.5494, 0.9982, 0.8951], ["O", 0.1501, 0.2034, 0.9088], ["Zr", 0.6603, 0.1214, 0.9309], ["O", 0.7542, 0.8583, 0.7203], ["O", 0.7966, 0.0525, 0.8406], ["Zr", 0.8195, 0.6244, 0.7712], ["Ga", 0.3545, 0.6886, 0.708], ["O", 0.8338, 0.1707, 0.6668], ["Ga", 0.7711, 0.1846, 0.7573], ["O", 0.0216, 0.0092, 0.6695], ["Ga", 0.0692, 0.5142, 0.8623], ["O", 0.7324, 0.779, 0.8495], ["O", 0.5955, 0.1302, 0.7803], ["Ga", 0.6608, 0.6712, 0.9389], ["O", 0.8373, 0.1743, 0.963], ["Zr", 0.9868, 0.1366, 0.936], ["O", 0.9206, 0.334, 0.7797], ["Zr", 0.8287, 0.4909, 0.93], ["Zr", 0.6437, 0.6421, 0.6986], ["O", 0.8076, 0.0617, 0.9092], ["O", 0.5132, 0.0102, 0.9625], ["O", 0.9968, 0.52, 0.9622], ["Zr", 0.0, 0.3391, 0.6958], ["O", 0.2231, 0.5016, 0.7929], ["O", 0.6789, 0.8257, 0.9623], ["Zr", 0.6701, 0.9085, 0.8774], ["O", 0.3307, 0.7964, 0.7801], ["O", 0.9977, 0.9987, 0.9633], ["Ga", 0.692, 0.3032, 0.8616], ["Zr", 0.425, 0.9736, 0.7526], ["O", 0.5197, 0.5128, 0.6656], ["O", 0.1484, 0.8285, 0.6694], ["O", 0.6355, 0.4284, 0.8468], ["O", 0.2743, 0.8318, 0.9023], ["O", 0.1589, 0.8241, 0.963], ["O", 0.3303, 0.2136, 0.8305], ["Zr", 0.0977, 0.5343, 0.7596], ["O", 0.3398, 0.034, 0.7185], ["O", 0.8234, 0.0532, 0.7774], ["O", 0.6583, 0.8223, 0.6673], ["O", 0.1522, 0.3413, 0.6678], ["O", 0.1584, 0.3212, 0.962], ["O", 0.1107, 0.3681, 0.8481], ["O", 0.0007, 0.6373, 0.7786], ["O", 0.1899, 0.6876, 0.7238], ["O", 0.0268, 0.8592, 0.722], ["O", 0.6727, 0.4389, 0.7865], ["O", 0.7403, 0.5904, 0.9079], ["O", 0.6862, 0.327, 0.9612], ["Zr", 0.7574, 0.886, 0.8081], ["O", 0.4476, 0.5854, 0.7211], ["Zr", 0.3858, 0.6967, 0.8114], ["O", 0.4972, 0.8684, 0.7228], ["O", 0.43, 0.5447, 0.8395], ["O", 0.3197, 0.6608, 0.9617], ["Ga", 0.1701, 0.0054, 0.6942], ["Zr", 0.1685, 0.0253, 0.8106], ["O", 0.1962, 0.9269, 0.844], ["O", 0.9992, 0.5057, 0.6672], ["O", 0.4977, 0.3592, 0.7187], ["Zr", 0.9441, 0.9922, 0.7402], ["O", 0.9163, 0.8599, 0.7848], ["O", 0.3331, 0.1567, 0.6678], ["O", 0.8102, 0.6427, 0.9626], ["O", 0.5384, 0.1432, 0.8432], ["O", 0.7856, 0.6089, 0.7264], ["Zr", 0.5948, 0.5664, 0.8693], ["O", 0.7207, 0.3034, 0.9038], ["Zr", 0.9896, 0.6618, 0.7008], ["O", 0.1517, 0.1454, 0.728], ["O", 0.6384, 0.1463, 0.7235], ["O", 0.5007, 0.5079, 0.9609], ["O", 0.1562, 0.4113, 0.73]]}, "structure_after_r2scan": {"lattice_angstrom": [[9.228, 5.328, 0.0], [-9.228, 5.328, 0.0], [0.0, 0.0, 43.544]], "sites_fractional": [["Si", 0.0004, 0.5015, 0.6288], ["Si", 0.1646, 0.8314, 0.6305], ["Si", 0.0041, 0.0017, 0.6315], ["Si", 0.1665, 0.3354, 0.6302], ["Si", 0.3343, 0.6673, 0.6305], ["Si", 0.3335, 0.1663, 0.6294], ["Si", 0.502, 0.5007, 0.6288], ["Si", 0.6657, 0.8309, 0.6286], ["Si", 0.5054, 0.0023, 0.6301], ["Si", 0.6674, 0.3344, 0.6283], ["Si", 0.8343, 0.6673, 0.6295], ["Si", 0.834, 0.1683, 0.6281], ["C", 0.1678, 0.6676, 0.6156], ["C", 0.3342, 0.9983, 0.6163], ["C", 0.1679, 0.1687, 0.6158], ["C", 0.3341, 0.5007, 0.6157], ["C", 0.5006, 0.8338, 0.6153], ["C", 0.4993, 0.3327, 0.6147], ["C", 0.6688, 0.6672, 0.6145], ["C", 0.835, 0.9998, 0.6161], ["C", 0.668, 0.168, 0.6142], ["C", 0.8342, 0.5016, 0.6149], ["C", 0.0005, 0.8342, 0.6155], ["C", 0.0006, 0.3349, 0.6147], ["Si", 0.1669, 0.667, 0.5719], ["Si", 0.3334, 0.9991, 0.5722], ["Si", 0.1668, 0.1671, 0.5721], ["Si", 0.3332, 0.4999, 0.572], ["Si", 0.4998, 0.8334, 0.5718], ["Si", 0.4993, 0.3329, 0.5715], ["Si", 0.6674, 0.6669, 0.5714], ["Si", 0.8339, 0.9997, 0.572], ["Si", 0.6667, 0.1667, 0.5713], ["Si", 0.8335, 0.5004, 0.5715], ["Si", 0.9999, 0.8335, 0.572], ["Si", 0.0001, 0.3337, 0.5715], ["C", 0.1667, 0.5, 0.5572], ["C", 0.3333, 0.8333, 0.5572], ["C", 0.1667, 1.0, 0.5572], ["C", 0.3333, 0.3333, 0.5572], ["C", 0.5, 0.6667, 0.5572], ["C", 0.5, 0.1667, 0.5572], ["C", 0.6667, 0.5, 0.5572], ["C", 0.8333, 0.8333, 0.5572], ["C", 0.6667, 1.0, 0.5572], ["C", 0.8333, 0.3333, 0.5572], ["C", 0.0, 0.6667, 0.5572], ["C", 0.0, 0.1667, 0.5572], ["Si", 0.1667, 0.5, 0.5137], ["Si", 0.3333, 0.8333, 0.5137], ["Si", 0.1667, 1.0, 0.5137], ["Si", 0.3333, 0.3333, 0.5137], ["Si", 0.5, 0.6667, 0.5137], ["Si", 0.5, 0.1667, 0.5137], ["Si", 0.6667, 0.5, 0.5137], ["Si", 0.8333, 0.8333, 0.5137], ["Si", 0.6667, 1.0, 0.5137], ["Si", 0.8333, 0.3333, 0.5137], ["Si", 0.0, 0.6667, 0.5137], ["Si", 0.0, 0.1667, 0.5137], ["C", 0.1667, 0.6667, 0.4992], ["C", 0.3333, 0.0, 0.4992], ["C", 0.1667, 0.1667, 0.4992], ["C", 0.3333, 0.5, 0.4992], ["C", 0.5, 0.8333, 0.4992], ["C", 0.5, 0.3333, 0.4992], ["C", 0.6667, 0.6667, 0.4992], ["C", 0.8333, 0.0, 0.4992], ["C", 0.6667, 0.1667, 0.4992], ["C", 0.8333, 0.5, 0.4992], ["C", 0.0, 0.8333, 0.4992], ["C", 0.0, 0.3333, 0.4992], ["Si", 0.1667, 0.6667, 0.4559], ["Si", 0.3333, 0.0, 0.4559], ["Si", 0.1667, 0.1667, 0.4559], ["Si", 0.3333, 0.5, 0.4559], ["Si", 0.5, 0.8333, 0.4559], ["Si", 0.5, 0.3333, 0.4559], ["Si", 0.6667, 0.6667, 0.4559], ["Si", 0.8333, 0.0, 0.4559], ["Si", 0.6667, 0.1667, 0.4559], ["Si", 0.8333, 0.5, 0.4559], ["Si", 0.0, 0.8333, 0.4559], ["Si", 0.0, 0.3333, 0.4559], ["C", 1.0, 0.5, 0.4415], ["C", 0.1667, 0.8333, 0.4415], ["C", 0.0, 0.0, 0.4415], ["C", 0.1667, 0.3333, 0.4415], ["C", 0.3333, 0.6667, 0.4415], ["C", 0.3333, 0.1667, 0.4415], ["C", 0.5, 0.5, 0.4415], ["C", 0.6667, 0.8333, 0.4415], ["C", 0.5, 1.0, 0.4415], ["C", 0.6667, 0.3333, 0.4415], ["C", 0.8333, 0.6667, 0.4415], ["C", 0.8333, 0.1667, 0.4415], ["Si", 1.0, 0.5, 0.3981], ["Si", 0.1667, 0.8333, 0.3981], ["Si", 0.0, 0.0, 0.3981], ["Si", 0.1667, 0.3333, 0.3981], ["Si", 0.3333, 0.6667, 0.3981], ["Si", 0.3333, 0.1667, 0.3981], ["Si", 0.5, 0.5, 0.3981], ["Si", 0.6667, 0.8333, 0.3981], ["Si", 0.5, 1.0, 0.3981], ["Si", 0.6667, 0.3333, 0.3981], ["Si", 0.8333, 0.6667, 0.3981], ["Si", 0.8333, 0.1667, 0.3981], ["C", 0.1667, 0.6667, 0.3836], ["C", 0.3333, 0.0, 0.3836], ["C", 0.1667, 0.1667, 0.3836], ["C", 0.3333, 0.5, 0.3836], ["C", 0.5, 0.8333, 0.3836], ["C", 0.5, 0.3333, 0.3836], ["C", 0.6667, 0.6667, 0.3836], ["C", 0.8333, 0.0, 0.3836], ["C", 0.6667, 0.1667, 0.3836], ["C", 0.8333, 0.5, 0.3836], ["C", 0.0, 0.8333, 0.3836], ["C", 0.0, 0.3333, 0.3836], ["H", 0.1667, 0.6667, 0.359], ["H", 0.3333, 0.0, 0.359], ["H", 0.1667, 0.1667, 0.359], ["H", 0.3333, 0.5, 0.359], ["H", 0.5, 0.8333, 0.359], ["H", 0.5, 0.3333, 0.359], ["H", 0.6667, 0.6667, 0.359], ["H", 0.8333, 0.0, 0.359], ["H", 0.6667, 0.1667, 0.359], ["H", 0.8333, 0.5, 0.359], ["H", 0.0, 0.8333, 0.359], ["H", 0.0, 0.3333, 0.359], ["Si", 0.997, 0.5018, 0.0007], ["Si", 0.1642, 0.8321, 0.0003], ["Si", 0.998, 0.9972, 0.0005], ["Si", 0.1635, 0.331, 0.0], ["Si", 0.3321, 0.6645, 0.9998], ["Si", 0.3338, 0.1672, 0.9987], ["Si", 0.4999, 0.501, 0.9994], ["Si", 0.6676, 0.8321, 0.9994], ["Si", 0.4993, 0.9989, 0.9993], ["Si", 0.6675, 0.3309, 0.9992], ["Si", 0.829, 0.6622, 0.0004], ["Si", 0.8309, 0.1669, 0.0006], ["C", 0.1661, 0.666, 0.0147], ["C", 0.3325, 0.0001, 0.0133], ["C", 0.1662, 0.1653, 0.0141], ["C", 0.3317, 0.4975, 0.0137], ["C", 0.4994, 0.832, 0.0134], ["C", 0.5013, 0.3338, 0.0131], ["C", 0.6648, 0.6654, 0.0147], ["C", 0.8325, 0.0005, 0.0143], ["C", 0.6648, 0.1652, 0.0145], ["C", 0.8306, 0.4975, 0.0149], ["C", 0.9968, 0.8305, 0.0142], ["C", 0.9987, 0.3342, 0.0139], ["Si", 0.1666, 0.6665, 0.0579], ["Si", 0.3332, 0.0002, 0.0573], ["Si", 0.1668, 0.1664, 0.0576], ["Si", 0.3331, 0.4994, 0.0576], ["Si", 0.4999, 0.8331, 0.0573], ["Si", 0.5006, 0.3336, 0.0572], ["Si", 0.6661, 0.6662, 0.0578], ["Si", 0.8329, 1.0, 0.0577], ["Si", 0.6662, 0.1664, 0.0578], ["Si", 0.8325, 0.4993, 0.058], ["Si", 0.9992, 0.8327, 0.0577], ["Si", 0.9998, 0.3336, 0.0577], ["C", 0.1667, 0.5, 0.0722], ["C", 0.3333, 0.8333, 0.0722], ["C", 0.1667, 1.0, 0.0722], ["C", 0.3333, 0.3333, 0.0722], ["C", 0.5, 0.6667, 0.0722], ["C", 0.5, 0.1667, 0.0722], ["C", 0.6667, 0.5, 0.0722], ["C", 0.8333, 0.8333, 0.0722], ["C", 0.6667, 1.0, 0.0722], ["C", 0.8333, 0.3333, 0.0722], ["C", 0.0, 0.6667, 0.0722], ["C", 0.0, 0.1667, 0.0722], ["Si", 0.1667, 0.5, 0.1156], ["Si", 0.3333, 0.8333, 0.1156], ["Si", 0.1667, 1.0, 0.1156], ["Si", 0.3333, 0.3333, 0.1156], ["Si", 0.5, 0.6667, 0.1156], ["Si", 0.5, 0.1667, 0.1156], ["Si", 0.6667, 0.5, 0.1156], ["Si", 0.8333, 0.8333, 0.1156], ["Si", 0.6667, 1.0, 0.1156], ["Si", 0.8333, 0.3333, 0.1156], ["Si", 0.0, 0.6667, 0.1156], ["Si", 0.0, 0.1667, 0.1156], ["C", 0.1667, 0.6667, 0.1301], ["C", 0.3333, 0.0, 0.1301], ["C", 0.1667, 0.1667, 0.1301], ["C", 0.3333, 0.5, 0.1301], ["C", 0.5, 0.8333, 0.1301], ["C", 0.5, 0.3333, 0.1301], ["C", 0.6667, 0.6667, 0.1301], ["C", 0.8333, 0.0, 0.1301], ["C", 0.6667, 0.1667, 0.1301], ["C", 0.8333, 0.5, 0.1301], ["C", 0.0, 0.8333, 0.1301], ["C", 0.0, 0.3333, 0.1301], ["Si", 0.1667, 0.6667, 0.1735], ["Si", 0.3333, 0.0, 0.1735], ["Si", 0.1667, 0.1667, 0.1735], ["Si", 0.3333, 0.5, 0.1735], ["Si", 0.5, 0.8333, 0.1735], ["Si", 0.5, 0.3333, 0.1735], ["Si", 0.6667, 0.6667, 0.1735], ["Si", 0.8333, 0.0, 0.1735], ["Si", 0.6667, 0.1667, 0.1735], ["Si", 0.8333, 0.5, 0.1735], ["Si", 0.0, 0.8333, 0.1735], ["Si", 0.0, 0.3333, 0.1735], ["C", 1.0, 0.5, 0.1878], ["C", 0.1667, 0.8333, 0.1878], ["C", 0.0, 0.0, 0.1878], ["C", 0.1667, 0.3333, 0.1878], ["C", 0.3333, 0.6667, 0.1878], ["C", 0.3333, 0.1667, 0.1878], ["C", 0.5, 0.5, 0.1878], ["C", 0.6667, 0.8333, 0.1878], ["C", 0.5, 1.0, 0.1878], ["C", 0.6667, 0.3333, 0.1878], ["C", 0.8333, 0.6667, 0.1878], ["C", 0.8333, 0.1667, 0.1878], ["Si", 1.0, 0.5, 0.2313], ["Si", 0.1667, 0.8333, 0.2313], ["Si", 0.0, 0.0, 0.2313], ["Si", 0.1667, 0.3333, 0.2313], ["Si", 0.3333, 0.6667, 0.2313], ["Si", 0.3333, 0.1667, 0.2313], ["Si", 0.5, 0.5, 0.2313], ["Si", 0.6667, 0.8333, 0.2313], ["Si", 0.5, 1.0, 0.2313], ["Si", 0.6667, 0.3333, 0.2313], ["Si", 0.8333, 0.6667, 0.2313], ["Si", 0.8333, 0.1667, 0.2313], ["C", 0.1667, 0.6667, 0.2458], ["C", 0.3333, 0.0, 0.2458], ["C", 0.1667, 0.1667, 0.2458], ["C", 0.3333, 0.5, 0.2458], ["C", 0.5, 0.8333, 0.2458], ["C", 0.5, 0.3333, 0.2458], ["C", 0.6667, 0.6667, 0.2458], ["C", 0.8333, 0.0, 0.2458], ["C", 0.6667, 0.1667, 0.2458], ["C", 0.8333, 0.5, 0.2458], ["C", 0.0, 0.8333, 0.2458], ["C", 0.0, 0.3333, 0.2458], ["H", 0.1667, 0.6667, 0.2704], ["H", 0.3333, 0.0, 0.2704], ["H", 0.1667, 0.1667, 0.2704], ["H", 0.3333, 0.5, 0.2704], ["H", 0.5, 0.8333, 0.2704], ["H", 0.5, 0.3333, 0.2704], ["H", 0.6667, 0.6667, 0.2704], ["H", 0.8333, 0.0, 0.2704], ["H", 0.6667, 0.1667, 0.2704], ["H", 0.8333, 0.5, 0.2704], ["H", 0.0, 0.8333, 0.2704], ["H", 0.0, 0.3333, 0.2704], ["Zr", 0.3332, 0.876, 0.8641], ["O", 0.5316, 0.0179, 0.6678], ["Zr", 0.1778, 0.6802, 0.938], ["O", 0.5954, 0.7352, 0.9028], ["O", 0.5626, 0.7283, 0.7906], ["Zr", 0.3277, 0.3228, 0.933], ["O", 0.0614, 0.1388, 0.8096], ["O", 0.342, 0.1835, 0.9611], ["O", 0.4907, 0.8443, 0.8426], ["Zr", 0.5199, 0.1996, 0.696], ["O", 0.6606, 0.3311, 0.6655], ["O", 0.444, 0.4101, 0.8971], ["O", 0.3597, 0.331, 0.7801], ["O", 0.3325, 0.6698, 0.6674], ["O", 0.8859, 0.3726, 0.8453], ["O", 0.2829, 0.0138, 0.7808], ["Zr", 0.2619, 0.3343, 0.8225], ["Zr", 0.6904, 0.9968, 0.6966], ["Zr", 0.9323, 0.235, 0.8184], ["O", 0.8937, 0.137, 0.7204], ["O", 0.0153, 0.5312, 0.9043], ["O", 0.9536, 0.4742, 0.7234], ["O", 0.8323, 0.663, 0.6682], ["Zr", 0.4878, 0.2162, 0.7972], ["Zr", 0.3214, 0.3521, 0.7361], ["O", 0.2219, 0.6559, 0.8498], ["O", 0.5362, 0.9989, 0.8931], ["O", 0.1459, 0.1998, 0.9092], ["Zr", 0.6525, 0.1224, 0.9295], ["O", 0.7556, 0.8561, 0.7198], ["O", 0.7831, 0.0509, 0.838], ["Zr", 0.802, 0.6033, 0.7723], ["Ga", 0.362, 0.6837, 0.7077], ["O", 0.8354, 0.1707, 0.6661], ["Ga", 0.7476, 0.1695, 0.758], ["O", 0.0197, 0.0062, 0.6688], ["Ga", 0.0631, 0.4909, 0.865], ["O", 0.7204, 0.7835, 0.8488], ["O", 0.5525, 0.0877, 0.7729], ["Ga", 0.6582, 0.6745, 0.9393], ["O", 0.8318, 0.1727, 0.9622], ["Zr", 0.9803, 0.1343, 0.9358], ["O", 0.9044, 0.3217, 0.7786], ["Zr", 0.8209, 0.4885, 0.9301], ["Zr", 0.6508, 0.6471, 0.6975], ["O", 0.7996, 0.0646, 0.908], ["O", 0.5116, 0.0091, 0.9618], ["O", 0.9899, 0.5148, 0.9627], ["Zr", 0.0009, 0.3372, 0.6958], ["O", 0.2002, 0.4653, 0.7958], ["O", 0.6785, 0.8278, 0.9623], ["Zr", 0.6619, 0.914, 0.8759], ["O", 0.2884, 0.7359, 0.7807], ["O", 0.9951, 0.9988, 0.9628], ["Ga", 0.702, 0.3263, 0.8584], ["Zr", 0.3648, 0.9124, 0.75], ["O", 0.521, 0.5121, 0.6658], ["O", 0.1462, 0.8247, 0.6687], ["O", 0.6886, 0.4848, 0.8499], ["O", 0.2593, 0.8131, 0.9041], ["O", 0.1579, 0.8209, 0.963], ["O", 0.3131, 0.1782, 0.8289], ["Zr", 0.1007, 0.5328, 0.7612], ["O", 0.3335, 0.0186, 0.7163], ["O", 0.8089, 0.0434, 0.7751], ["O", 0.6603, 0.8225, 0.6669], ["O", 0.1508, 0.34, 0.6677], ["O", 0.155, 0.3199, 0.9617], ["O", 0.1035, 0.3436, 0.8507], ["O", 0.9861, 0.6234, 0.7785], ["O", 0.2069, 0.7033, 0.7252], ["O", 0.0273, 0.8575, 0.7209], ["O", 0.6567, 0.408, 0.7848], ["O", 0.7336, 0.5943, 0.9096], ["O", 0.6821, 0.3256, 0.9607], ["Zr", 0.7436, 0.8791, 0.8064], ["O", 0.4542, 0.5819, 0.721], ["Zr", 0.3731, 0.6672, 0.8136], ["O", 0.501, 0.8702, 0.7231], ["O", 0.4215, 0.525, 0.8389], ["O", 0.3204, 0.6557, 0.9621], ["Ga", 0.1697, 0.0047, 0.6927], ["Zr", 0.1391, 0.9908, 0.8112], ["O", 0.1725, 0.8944, 0.8448], ["O", 0.9974, 0.5034, 0.667], ["O", 0.4879, 0.337, 0.721], ["Zr", 0.9454, 0.9898, 0.7393], ["O", 0.9013, 0.8447, 0.7855], ["O", 0.3344, 0.1558, 0.6675], ["O", 0.8098, 0.6421, 0.9629], ["O", 0.5634, 0.1789, 0.8357], ["O", 0.7822, 0.6043, 0.7271], ["Zr", 0.5945, 0.5741, 0.8707], ["O", 0.7117, 0.3058, 0.902], ["Zr", 0.9889, 0.6612, 0.7], ["O", 0.1561, 0.1438, 0.727], ["O", 0.6735, 0.1681, 0.7193], ["O", 0.4979, 0.5072, 0.9607], ["O", 0.1628, 0.4178, 0.7302]]}, "definitions": "The barrier for holes is the channel's valence edge less the insulator's, and that for electrons is the insulator's conduction edge less the channel's. By our own rule, the glass's valence edge passes over one filled level for every 20 anions, which in oxides usually puts it 0.2 to 0.7 eV under the highest, and with nitrogen can put it further. Its conduction edge passes over up to as many empty levels that are spread over fewer than ten atoms.", "run_times": ["r²SCAN and HSE06 on the channel's crystal (8 atoms): 8 s on 16 vCPUs (Intel Xeon).", "melt, quench and vibrations of the glass with PET-MAD, 6 runs (116 atoms): 1,118 to 2,377 s each on 4 vCPUs (AMD EPYC, Intel Xeon).", "r²SCAN relaxation of the glass in the DFT code, 6 runs (116 atoms): 289 to 874 s each on 16 vCPUs (AMD EPYC, Intel Xeon).", "levels of the glass in the DFT code, once with HSE06 and twice with dielectric-dependent PBE0, 6 runs (116 atoms): 383 to 644 s each on 16 vCPUs (AMD EPYC, Intel Xeon).", "melt and quench of the insulator on the channel with PET-MAD, 10 runs (267 atoms): 562 to 1,664 s each on 16 vCPUs (AMD EPYC, Intel Xeon).", "r²SCAN relaxation of the stack in the DFT code, 10 runs (363 atoms): 187 to 596 s each on 16 vCPUs (AMD EPYC, Intel Xeon)."]}